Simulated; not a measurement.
{"formula": "BeGeP2", "space_group": "I-42d", "property": "point defect", "of": {"defect": "P on Ge's site"}, "method": {"name": "HSE06 supercell at one k-point, with the atoms held where r²SCAN left them after a search in PBEsol, and corrected for its size", "program": "VASP 6.6.1, with our DFT code for the band gap and the permittivities, our DFT code for the step to the valence-band top, and pydefect 0.10.1 for the correction", "known_error": "This sort of defect wasn't checked systematically, but donors' levels deeper than 0.1 eV were 0.3 eV from measured ones on average, and anion vacancies' 0.5 eV. Any check of this hybrid's levels against measurement, here or in the notes, used r²SCAN's step from the supercell's highest filled level to the valence-band top. None was repeated with the hybrid's own step, which is used here. That step is calculated in our DFT code, and is taken to be the same in VASP."}, "notes": ["Charges from +1 to −1 were calculated, in a supercell of 48 atoms whose images lie 9.7 Å apart. There, at one mean-value k-point, away from Γ, VASP relaxed seven defect structures with PBEsol, and then, with r²SCAN, the best at each charge that the defect held. A relaxation stops, often at its first step in the second functional, once it is predicted to gain under 4 meV more in the first or 8 meV in the second, and that gain is counted. One that runs out of steps may have up to 50 meV left. The size correction (after Kumagai and Oba) uses a static permittivity of 10.6 to 10.9 by axis.", "Only the nearest neighbours are listed, so longer bonds may be left out.", "The remaining notes are on the crystal's structure and ground state.", "The gap in r²SCAN is typically 20 to 30% too narrow, by our tests."], "caution": "Some of these results are doubtful; see the notes after them.", "structure": {"cell": {"a": 5.185, "c": 10.399}, "sites": [["Be", "4a", 0, 0, 0], ["Ge", "4b", 0, 0, 0.5], ["P", "8d", 0.2245, 0.25, 0.125]], "relaxed_in": "r²SCAN", "starting_structure": "a calculated one from the Materials Project"}, "values": {"host_band_gap_eV": 1.62, "stable_charges": [1, 0], "further_charges_may_be_stable": true, "transition_levels": [{"charges": "+1/0", "above_valence_band_eV": null, "below_conduction_band_eV": null}]}, "ground_state": {"method": "r²SCAN", "program": "our DFT code", "energy_above_hull_meV_per_atom": 0, "magnetic_order": "none"}, "notes_on_the_results": {"notes": ["VASP then ran HSE06 on three of the defect's structures and on the perfect cell, with the atoms held. Those are the states that were stable in r²SCAN or might become so, and the hybrid hasn't tested any other charge. The valence-band top is the perfect cell's highest level, moved by HSE06's own step from its k-point to the true top, and the gap of 1.6 eV is HSE06's by our DFT code. The step from the perfect cell's highest filled level to the valence-band top is 0.63 eV, by two HSE06 runs in our DFT code on r²SCAN's structures: the perfect supercell at its one k-point, and the crystal's own cell on a k-mesh. Having only one k-point shifts that level, usually downwards through the exact exchange, and counting the step from it cancels that error.", "A carrier is widely spread in the hybrid. In so small a cell its exchange with itself and the size correction then make its level too deep, so that isn't settled.", "As the Fermi level rises through the gap, the defect's charge goes from +1 to 0. (+1/0) isn't settled, and came out 1.36 eV above the valence-band top and 0.26 eV below the conduction-band bottom. No negative state was found to be stable in the gap (though −1 misses by under 0.01 eV).", "Counting from the valence-band top, the study from r²SCAN's energies, in the same gap, has (+1/0) at 1.48 eV.", "At a charge of +1, it has 4 P at 2.22 Å, where Ge had 4 P at 2.33 Å. At a charge of 0, with one unpaired electron and 35% of the atoms' spin on five P and one Ge, it has 4 P at 2.25 Å, where Ge had 4 P at 2.33 Å.", "At a charge of 0 a carrier has a wide orbital, which in so small a cell gains up to 0.16 eV too much by exchange with itself, so it may be bound that much less.", "At a charge of −1 the extra electrons spread widely from each of the search's usual starting structures that settled in PBEsol, whose conduction band lies too low. So three distorted starting structures were relaxed again at a k-point where that band lies 0.48 eV higher. The lowest structure that kept those electrons localised wasn't the best at that charge back at the usual k-point. A DX centre isn't ruled out."]}, "run_times": {"this_property": ["Our DFT code, r²SCAN single point (8 atoms, 75 k-points): 6 s on 4 vCPUs (AMD EPYC).", "Our DFT code, HSE06 single point with band energies (8 atoms, 147 k-points, bands at 1 k-point): 7.2 min on 16 vCPUs (AMD EPYC).", "Our DFT code, r²SCAN single point with band energies (8 atoms, 147 k-points, bands at 4 k-points): 7 s on 4 vCPUs (AMD EPYC).", "Our DFT code, r²SCAN DFPT Γ-point phonons, permittivity and Born charges with their ground state (8 atoms, 147 k-points, further k-points of its own for the field's response): 70 s on 4 vCPUs (Intel Xeon Platinum 8488C).", "pydefect, finite-size charge corrections, 10 runs: 2 to 3 s each on 4 vCPUs (AMD EPYC), summing to 24 s.", "Our DFT code, HSE06 single point of the perfect supercell for the step to the valence-band top (48 atoms, 1 k-point): 12 s on 16 vCPUs (Intel Xeon).", "Our DFT code, HSE06 single point with band edges for the step to the valence-band top (8 atoms, 180 k-points): 16 s on 16 vCPUs (Intel Xeon).", "Its runs, timed or not, include those on the perfect crystal, and the semilocal search for the defect's structures."]}}